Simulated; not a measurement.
{"formula": "Sc2Mn17C2", "space_group": "C2/m", "property": "relaxed structure and formation energy", "method": {"name": "r²SCAN", "program": "dft", "known_error": "On magnetic metals in our tests, it missed measured formation enthalpies by 0.08 eV per atom and volumes by 2% on average. Its competing phases and elements may have used any of our builds. Put on one zero, their energies agreed within 0.13 meV per atom in nine of ten, but about one magnetic run in fifty ended in another state."}, "notes": ["A learned potential took the relaxation's first steps, and DFT finished it. No distortion of lower symmetry was looked for, except any that an order of spins or orbitals brings, so the crystal may be unstable against one.", "The hull is built from a list of measured and predicted phases of these elements, in the same method. Most of those were relaxed by a learned potential and then loosely by DFT, which in a few left the potential's cell as it was.", "In our tests the cohesive energies of 22 transition metals missed by 0.4 eV per atom on average, and a compound carries its elements' errors in proportion.", "The states at the Fermi level are averaged over about 0.1 eV.", "A label such as Mn1 counts that element's sites, in the structure's order.", "The formation energy is relative to hcp Sc (ferromagnetic in r²SCAN, unlike the real metal; the moments lower that metal by about 40 meV per Sc atom), antiferromagnetic δ-Mn (lower in r²SCAN than its usual form) and graphite.", "Our list of phases has no other structure of this formula, so none was compared.", "r²SCAN can give a metal moments that are too large, or that the real one lacks, and can choose the wrong order.", "r²SCAN's large moments on Mn made several metals' volumes over 5% too large in our tests."], "caution": "Some of these results are doubtful; see the notes after them.", "structure": {"cell": {"a": 10.144, "b": 8.686, "c": 6.757, "beta": 100.19}, "sites": [["Sc", "4i", 0.3257, 0, 0.1523], ["Mn", "2a", 0, 0, 0], ["Mn", "4f", 0.25, 0.25, 0.5], ["Mn", "4h", 0, 0.2913, 0.5], ["Mn", "4i", 0.106, 0, 0.416], ["Mn", "4i", 0.3644, 0, 0.6565], ["Mn", "8j", 0.1029, 0.2494, 0.1576], ["Mn", "8j", 0.1401, 0.1423, 0.7861], ["C", "4e", 0.25, 0.25, 0]], "relaxed_in": "r²SCAN", "before_relaxation": {"source": "a calculated one from the Alexandria database", "space_group": "C2/m", "cell": {"a": 9.452, "b": 8.378, "c": 6.392, "beta": 98.73}, "sites": [["Sc", "4i", 0.3472, 0, 0.1445], ["Mn", "2a", 0, 0, 0], ["Mn", "4f", 0.25, 0.25, 0.5], ["Mn", "4h", 0, 0.2816, 0.5], ["Mn", "4i", 0.098, 0, 0.4007], ["Mn", "4i", 0.3571, 0, 0.6271], ["Mn", "8j", 0.0971, 0.2437, 0.1573], ["Mn", "8j", 0.1432, 0.1385, 0.7771], ["C", "4e", 0.25, 0.25, 0]]}}, "values": {"formation_energy_eV_per_atom": -0.044, "energy_above_hull_meV_per_atom": 77, "cohesive_energy_eV_per_atom": 3.77, "band_gap_eV": 0.0, "states_at_fermi_level_per_eV_per_atom": 0.6, "unenhanced_sommerfeld_coefficient_mJ_per_K2_per_mol_of_atoms": 1.41, "density_g_per_cm3": 5.94, "volume_Å3_per_atom": 13.95, "magnetic_order": "ferrimagnetic", "kind_of_order_is_decided_in_this_method": true, "net_moment_μB_per_formula_unit": 9.71, "dimensions_of_bonding": 3, "is_polar": false, "nearest_neighbours_Å": {"Mn–C": 1.91, "Mn–Mn": 2.47, "Sc–C": 2.47}, "neighbours": {"Sc": "2 C at 2.47 Å (123° apart) and 17 Mn at 3.09 to 3.44 Å", "Mn1 and Mn2": "10 Mn at 2.52 to 2.83 Å and 2 Sc at 3.28 to 3.39 Å", "Mn3": "10 Mn at 2.54 to 2.85 Å and 2 Sc at 3.23 Å", "Mn4": "13 Mn at 2.60 to 2.90 Å and 1 Sc at 3.09 Å", "Mn5": "9 Mn at 2.51 to 2.86 Å and 3 Sc (1 at 3.18, 1 at 3.36 and 1 at 3.44 Å)", "Mn6": "1 C at 1.98 Å, 9 Mn at 2.51 to 2.78 Å and 2 Sc at 3.14 and 3.19 Å", "Mn7": "1 C at 1.91 Å, 10 Mn at 2.47 to 2.90 Å and 2 Sc at 3.09 and 3.15 Å", "C": "4 Mn (2 at 1.91 and 2 at 1.98 Å) and 2 Sc at 2.47 Å [CMn₄Sc₂ octahedron]"}, "lowest_mixture_of_other_formulas": [{"formula": "Mn", "share_of_atoms": 0.796}, {"formula": "Sc3MnC4", "space_group": "Immm", "share_of_atoms": 0.109, "formation_energy_eV_per_atom": -0.554, "structure_is_by_analogy": true}, {"formula": "Sc4C3", "space_group": "I-43d", "share_of_atoms": 0.095, "formation_energy_eV_per_atom": -0.641, "structure_is_from": "the Materials Project"}], "energy_above_that_mixture_meV_per_atom": 77}, "notes_on_the_results": {"notes": ["A non-collinear magnetic order, of which none was calculated, is likely to be lower.", "In its magnetic order, a distortion shifts atoms by up to 0.08 Å, which is averaged out in the structure that is given."]}, "run_times": {"relaxation_and_ground_state": ["The learned potential PET-OMat, first guess at the structure, which DFT may not use (21 atoms): 9 s on 4 vCPUs (Intel Xeon).", "r²SCAN single point, with its SCF unconverged (21 atoms, 45 k-points, spin-polarised): 6.4 min on 4 vCPUs (Intel Xeon).", "r²SCAN single point, 4 runs (21 atoms, spin-polarised): from 41 s (120 k-points, light settings) to 4.0 min (45 k-points) on 16 vCPUs (Intel Xeon), summing to 6.3 min.", "r²SCAN single point (21 atoms, 147 k-points, spin-polarised, light settings): 6.2 min on 32 vCPUs (Intel Xeon).", "r²SCAN relaxation, 11 runs (spin-polarised): from 38 s (21 atoms, 147 k-points, 2 steps) to 7.9 min (42 atoms, 72 k-points, 9 steps) on 16 vCPUs (Intel Xeon), summing to 31 min.", "r²SCAN single point, 124 runs (spin-polarised): from 18 s to 6.5 min (both of those: 21 atoms, 120 k-points, light settings) on 16 vCPUs, summing to 2.3 h.", "r²SCAN single point with band energies (21 atoms, 360 k-points, bands at 242 k-points, spin-polarised): 4.5 min on 16 vCPUs (Intel Xeon).", "Together these used 52 vCPU-hours."]}}